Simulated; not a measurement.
{"formula": "Zr3Ir2CuZnGa2", "space_group": "Amm2", "property": "plasma frequency and Fermi velocity", "method": {"name": "r²SCAN", "program": "The DFT code and BoltzTraP2 26.3.1", "known_error": "In our tests on 28 metals, its plasma frequencies missed the measured ones by 13% in the median and were mostly too high, most of all in the magnets Fe and FeSn, at 1.7 and 2.6 times the measured."}, "notes": ["BoltzTraP2 interpolated the bands from 240 irreducible k-points. The sums over the Fermi surface are at 300 K, without spin–orbit coupling. The plasma frequency is Drude's, unscreened. All electrons are taken to have one mean free path λ, which isn't calculated. Correlations that make electrons heavier are left out."], "values": {"plasma_frequency_eV": 3.07, "rms_fermi_velocity_1e5_m_per_s": 3.35, "resistivity_times_mean_free_path_1e-16_ohm_m2": 21.6, "lowest_plasma_frequency_eV": 1.54, "highest_plasma_frequency_eV": 4.76, "resistivity_times_mean_free_path_along_best_axis_1e-16_ohm_m2": 10.0, "resistivity_times_mean_free_path_along_worst_axis_1e-16_ohm_m2": 58.2}, "structure": {"cell": {"a": 3.317, "b": 12.576, "c": 7.245}, "sites": [["Zr", "2a", 0, 0, 0], ["Zr", "4d", 0, 0.1971, 0.3958], ["Ir", "4e", 0.5, 0.1678, 0.0957], ["Cu", "2a", 0, 0, 0.5991], ["Zn", "2b", 0.5, 0, 0.3349], ["Ga", "4e", 0.5, 0.1309, 0.7274]], "relaxed_in": "r²SCAN", "starting_structure": "a calculated one from the Open Quantum Materials Database"}, "ground_state": {"method": "r²SCAN", "program": "dft", "energy_above_hull_meV_per_atom": 5, "magnetic_order": "none"}, "notes_on_the_results": {"notes": ["The plasma frequency is 4.76 eV along a, 1.81 along c and 1.54 along b, with a root mean square of 3.07. On their own k-mesh, these sums have 0.54 states per eV and atom at the Fermi level.", "The resistivity times λ is 10.0 × 10⁻¹⁶ Ω m² along a, 45.0 along c and 58.2 along b, with a harmonic mean of 21.6."]}, "run_times": {"this_property": ["r²SCAN single point with band energies (9 atoms, 288 k-points, bands at 100 k-points): 29 s on 4 vCPUs (AMD EPYC).", "r²SCAN single point with band energies, 2 runs (9 atoms, 288 k-points): 19 s (bands at 240 k-points) and 25 s (bands at 320 k-points) on 16 vCPUs (AMD EPYC).", "BoltzTraP2, band interpolation and Boltzmann transport, 2 runs (9 atoms, 5 bands): 6 s (100 irreducible k-points) and 6 s (240 irreducible k-points) on 4 vCPUs (AMD EPYC).", "Together these used 14 vCPU-minutes."]}}